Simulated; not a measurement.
{"formula": "LaB2O4Cl", "space_group": "P-1", "property": "large polarons", "method": {"name": "r²SCAN, by Fröhlich's model and Feynman's solution of it, from the band masses, the Born charges and the vibrations at Γ", "program": "dft", "known_error": "In our tests on six simple semiconductors and halides, the electrons' coupling lay within 20% of the value that follows from measurements in five (listed by Devreese, arXiv:cond-mat/0004497) and was half of it in CuCl (whose measured phonon we took from memory), and holes, edges of d or f bands and compounds of Pb, Bi or Po weren't tested."}, "notes": ["Masses are in electron masses, at the polar phonons' energy from each band edge, and α is the Fröhlich coupling. The model leaves out short-range forces, which can trap a carrier whatever its α.", "Here k is in the reciprocal vectors of the cell that is given.", "The remaining notes are on the crystal's structure and ground state.", "The gap in r²SCAN is typically 20 to 30% too narrow, by our tests."], "caution": "Some of these results are doubtful; see the notes after them.", "values": {"electron_frohlich_coupling": null, "electron_polaron_binding_meV": null, "electron_polaron_mass_m_e": null, "hole_frohlich_coupling": 8.42, "hole_polaron_binding_meV": null, "hole_polaron_mass_m_e": null, "mean_longitudinal_polar_phonon_meV": 49}, "structure": {"cell": {"a": 4.238, "b": 6.629, "c": 8.203, "alpha": 82.04, "beta": 89.29, "gamma": 72.12}, "sites": [["La", "2i", 0.2137, 0.0321, 0.2219], ["B", "2i", 0.1662, 0.3502, 0.8539], ["B", "2i", 0.4368, 0.4378, 0.1919], ["O", "2i", 0.0992, 0.4649, 0.1756], ["O", "2i", 0.1617, 0.1547, 0.9201], ["O", "2i", 0.366, 0.7626, 0.7926], ["O", "2i", 0.4773, 0.3752, 0.8199], ["Cl", "2i", 0.1479, 0.2028, 0.543]], "relaxed_in": "r²SCAN", "starting_structure": "a measured one from the Crystallography Open Database"}, "ground_state": {"method": "r²SCAN", "program": "dft", "energy_above_hull_meV_per_atom": 0, "magnetic_order": "none"}, "notes_on_the_results": {"notes": ["ε∞ is 3.26 and ε₀ is 10.1, and 1/ε∞ − 1/ε₀, as a mean over directions, is 0.206. The longitudinal polar modes that screen most lie between 23 and 181 meV. One mean stands for them only roughly.", "Electrons, at Γ: their bands are flat in some direction, so they have no mass, and the model doesn't apply.", "Holes, at the zone-boundary point k = (0, 0, 0.5): the conductivity mass is 2.5, and α uses ⟨√m⟩² = 4.9. Summed over the polar modes, α is 8.42, and with a mean phonon of 48 meV the length √(ħ/2mω) is 4.0 Å. The polaron is bound by 497 meV, and its mass is 1100. With the band's anisotropy, the coupling is taken to add to the polaron's mass as α = 13.22 would in a round band. By direction and band, the masses run from about 0.91 to 55 or more, so one mass stands for them only roughly. The polaron's binding and mass count as no value, since so strongly coupled a carrier may well trap itself and hop, which a large polaron's model doesn't describe."]}, "run_times": {"this_property": ["r²SCAN DFPT Γ-point phonons, permittivity and Born charges with their ground state (16 atoms, 48 k-points, further k-points of its own for the field's response): 26 s on 16 vCPUs (AMD EPYC).", "r²SCAN single point with band energies, 2 runs (16 atoms, 48 k-points, bands at 189 k-points): 9 to 10 s each on 16 vCPUs (AMD EPYC).", "r²SCAN single point with band energies, 2 runs (16 atoms, 48 k-points, bands at 15 k-points): 10 to 13 s each on 4 vCPUs (AMD EPYC).", "Together these used 14 vCPU-minutes."]}}